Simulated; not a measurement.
{"material": "GaN with Sc on 41.7% of the cation sites, as a (0001) film at -3% biaxial strain", "series": ["GaN with n Sc on cation sites, in a cell of 48 formula units, as a film at -3% strain: the number n changes", "GaN with 20 Sc on cation sites, in a cell of 48 formula units, as a film: the strain changes"], "method": "Plane-wave PAW DFT in our DFT code, with static nuclei, in a neutral periodic cell of 48 formula units, Ga28Sc20N48. Structures were searched with the learned potential PET-MAD, which also proposed the steps, and relaxed on r²SCAN+rVV10's forces at the k-point (¼, ¼, ¼). Values in r²SCAN, PBEsol and LDA are each relaxed again in that functional, on its own lattice, and HSE06's are single points on the r²SCAN+rVV10 structures. Energies, gaps and charges are taken on four k-points that include Γ, after a search for lower electronic states, which also tries spin in the main method, and in the others if the gap is narrow. A gap is between the last filled and the first empty level there, a defect's included. The smooth cutoff is centred at 570 eV, or 510 eV in HSE06. The film is a bulk cell with no surfaces, whose plane is held at this strain from the same composition's stress-free wurtzite phase (positive is tensile). Its height is free. The cations are in one fixed quasi-random arrangement. Coordinations are Hoppe's effective ones, with their weighted bond lengths. The layered structure is the wurtzite's own cell, relaxed with each column's mean buckling held at zero, so it needn't be a minimum. Two cells' levels are lined up by the mean electrostatic potential at their N atoms. There is no vibrational, surface or interface energy.", "known_errors": ["The checks against measurements give mean differences, for r²SCAN+rVV10 unless another method is named. Our marks were set beforehand. A value's is in brackets, and changes between compositions or stresses have to be within 50% of their size, with 80% going the right way.", "The lattice constant a, against AlScN and GaScN films: 0.8% off on 13 values (mark 1%); the changes are 31% off; 9 of 9 go the right way. This met our marks.", "The ratio c/a, against AlScN, AlBN, GaScN and ZnMgO films: 0.9% off on 20 values (mark 1.5%); the changes are 33% off; 12 of 12 go the right way. This met our marks.", "The HSE06 gap, against AlScN, AlBN, AlYN and ZnMgO films: 12% off on 13 values (mark 10%); the changes are 39% off; 7 of 8 go the right way. This missed our marks.", "The dopant's share past which rock salt is lower than wurtzite, against where it first appears in films: 33% off on 4 values (mark 25%). This missed our marks. It's 49% against 35 to 40% in AlScN, 37% against 58% in ZnMgO, and 19% against 30% in AlCrN.", "Other dopants weren't checked, nor the effects of vacancies or strain.", "VASP's r²SCAN+rVV10 differs by 1% on 7 energies (of 339 meV per formula unit on average).", "In undoped crystals, on 33 energies (of 350 meV per formula unit on average), the differences from the RPA are 3% for r²SCAN+rVV10, 5% for r²SCAN, 9% for PBEsol, 6% for LDA and 4% for HSE06.", "A doped cell's stress-free phases are searched twice, the second time harder. So a lower form may remain.", "Another quasi-random arrangement of the dopants changed 36 energies between phases by 5% on average, and 27 meV per formula unit at most."], "energy_over_the_wurtzite_phase_meV_per_formula_unit": {"layered hexagonal (held flat)": {"r²SCAN+rVV10": 464.4, "r²SCAN": 459.0, "PBEsol": 441.4, "LDA": 455.3, "HSE06": 465.9, "methods_agree_on_the_sign": "yes"}}, "lowest_of_these": {"r²SCAN+rVV10": "wurtzite", "r²SCAN": "wurtzite", "PBEsol": "wurtzite", "LDA": "wurtzite", "HSE06": "wurtzite"}, "changes": {"from": "GaN with Sc on 41.7% of the cation sites, as a (0001) film at 0% biaxial strain", "the layered hexagonal (held flat) phase's energy over the wurtzite phase's, in meV per formula unit": {"r²SCAN+rVV10": 206.7, "r²SCAN": 192.7, "PBEsol": 201.2, "LDA": 213.2, "HSE06": 197.5, "methods_agree_on_the_sign": "yes"}, "the wurtzite phase's gap, in eV": {"r²SCAN+rVV10": 0.21, "r²SCAN": 0.19, "PBEsol": 0.19, "LDA": 0.19, "HSE06": 0.23, "methods_agree_on_the_sign": "yes"}, "the wurtzite phase's last filled and first empty levels, in eV": {"HSE06": [-0.11, 0.12]}}, "phases": {"wurtzite": {"search": "PET-MAD relaxed 17 starts, of which 17 kept this phase, and r²SCAN+rVV10 refined 1.", "r²SCAN+rVV10": {"a_A": 3.233, "c_A": 5.36, "c_over_a": 1.658, "mean_u": 0.3754, "least_and_most_buckling_of_a_column_A": [0.56, 0.74], "volume_per_cation_site_A3": 24.26, "by_element": {"Ga": {"coordination": 4.0, "bond_A": 1.944, "bader_charge_e": 1.64}, "Sc": {"coordination": 4.0, "bond_A": 2.056, "bader_charge_e": 1.87}, "N": {"coordination": 3.9, "bond_A": 1.983, "bader_charge_e": -1.74}}, "mean_stress_in_the_plane_GPa": -8.7}, "r²SCAN": {"a_A": 3.237, "c_A": 5.374}, "PBEsol": {"a_A": 3.232, "c_A": 5.36}, "LDA": {"a_A": 3.204, "c_A": 5.31}, "gap_eV": {"r²SCAN+rVV10": 3.23, "r²SCAN": 3.23, "PBEsol": 2.77, "LDA": 2.95, "HSE06": 4.05}}, "layered hexagonal (held flat)": {"r²SCAN+rVV10": {"a_A": 3.233, "c_A": 5.137, "c_over_a": 1.589, "mean_u": 0.5, "least_and_most_buckling_of_a_column_A": [0.0, 0.0], "volume_per_cation_site_A3": 23.25, "by_element": {"Ga": {"coordination": 3.1, "bond_A": 1.826, "bader_charge_e": 1.65}, "Sc": {"coordination": 3.8, "bond_A": 2.005, "bader_charge_e": 1.87}, "N": {"coordination": 3.1, "bond_A": 1.881, "bader_charge_e": -1.74}}, "mean_stress_in_the_plane_GPa": -33.7}, "r²SCAN": {"a_A": 3.237, "c_A": 5.353}, "PBEsol": {"a_A": 3.232, "c_A": 5.175}, "LDA": {"a_A": 3.204, "c_A": 4.933}, "gap_eV": {"r²SCAN+rVV10": 2.69, "r²SCAN": 2.56, "PBEsol": 2.21, "LDA": 2.16, "HSE06": 3.42}, "last_filled_and_first_empty_levels'_shifts_from_the_wurtzite_phase_eV": {"HSE06": [0.63, 0.0]}}}, "r²SCAN+rVV10_structure_of_the_wurtzite_phase": {"cell_A": [[9.699, 0.0, 0.0], [0.0, 11.199, 0.0], [0.0, 0.0, 10.721]], "fractional_positions": {"Ga": "0.9980 0.0030 0.9944; 0.1659 0.2450 0.9960; 0.9946 0.0039 0.5030; 0.1575 0.2517 0.5041; 0.9962 0.1671 0.7506; 0.1614 0.4135 0.7490; 0.9972 0.6681 0.2567; 0.1608 0.9194 0.2518; 0.9939 0.4973 0.5070; 0.9955 0.6668 0.7461; 0.1615 0.9191 0.7486; 0.3328 0.1700 0.2548; 0.5041 0.4130 0.2556; 0.5068 0.2498 0.5007; 0.5019 0.7514 0.9974; 0.5057 0.9206 0.2514; 0.5030 0.9153 0.7492; 0.8330 0.2495 0.9928; 0.6730 0.0007 0.5038; 0.8344 0.2500 0.5092; 0.6716 0.1641 0.7462; 0.8330 0.4159 0.7487; 0.6648 0.4986 0.9972; 0.8364 0.9135 0.2536; 0.6757 0.4994 0.5037; 0.8329 0.7489 0.5022; 0.6720 0.6676 0.7517; 0.8372 0.9173 0.7448", "Sc": "0.0015 0.1606 0.2476; 0.1646 0.4130 0.2514; 0.9957 0.4948 0.9920; 0.1575 0.7559 0.0017; 0.1573 0.7542 0.4984; 0.3322 0.9992 0.0054; 0.5033 0.2516 0.0016; 0.3336 0.0050 0.4879; 0.3302 0.1625 0.7442; 0.5066 0.4159 0.7448; 0.3343 0.4974 0.0031; 0.3348 0.6726 0.2492; 0.3329 0.4952 0.4972; 0.5096 0.7538 0.5044; 0.3306 0.6699 0.7538; 0.6731 0.9982 0.9946; 0.6693 0.1639 0.2566; 0.8318 0.4176 0.2516; 0.8333 0.7507 0.9967; 0.6671 0.6675 0.2476", "N": "0.9972 0.9907 0.1781; 0.1727 0.2426 0.1783; 0.9951 0.1670 0.4445; 0.1523 0.4135 0.4439; 0.9989 0.0037 0.6858; 0.1546 0.2517 0.6855; 0.9986 0.1675 0.9355; 0.1668 0.4056 0.9317; 0.0000 0.5094 0.1853; 0.1570 0.7554 0.1986; 0.9885 0.6586 0.4395; 0.1526 0.9266 0.4318; 0.9981 0.5002 0.6916; 0.1550 0.7554 0.6927; 0.9976 0.6637 0.9260; 0.1595 0.9259 0.9302; 0.3336 0.0017 0.2058; 0.4957 0.2495 0.1968; 0.3308 0.1845 0.4396; 0.5163 0.4132 0.4400; 0.3333 0.9868 0.6838; 0.5083 0.2422 0.6824; 0.3308 0.1678 0.9366; 0.5051 0.4197 0.9352; 0.3414 0.4962 0.2001; 0.5024 0.7628 0.1802; 0.3351 0.6709 0.4437; 0.5137 0.9238 0.4324; 0.3252 0.4961 0.6910; 0.5103 0.7509 0.6963; 0.3341 0.6720 0.9495; 0.5008 0.9119 0.9307; 0.6727 0.9933 0.1896; 0.8349 0.2497 0.1755; 0.6725 0.1653 0.4506; 0.8345 0.4117 0.4480; 0.6696 0.9981 0.6881; 0.8339 0.2504 0.6914; 0.6732 0.1682 0.9284; 0.8211 0.4113 0.9308; 0.6588 0.4957 0.1793; 0.8412 0.7530 0.1914; 0.6761 0.6607 0.4403; 0.8350 0.9154 0.4401; 0.6791 0.5070 0.6849; 0.8335 0.7522 0.6870; 0.6603 0.6617 0.9357; 0.8439 0.9190 0.9247"}}, "run_times": ["one phase's search with PET-MAD, and its r²SCAN+rVV10 relaxations in our DFT code, 2 runs (96 atoms): 163 to 249 s each on 4 vCPUs (AMD EPYC).", "one phase's r²SCAN+rVV10 relaxations in our DFT code as a clamped film, with starts and steps from PET-MAD (96 atoms): 113 s on 8 vCPUs (AMD EPYC).", "one route's r²SCAN+rVV10 relaxations and elastic bands in our DFT code, with starts and steps from PET-MAD (96 atoms): 1,693 s on 8 vCPUs (Intel Xeon).", "r²SCAN+rVV10 single points in our DFT code, with a search for lower electronic states and Bader charges (96 atoms): 920 s on 8 vCPUs (Intel Xeon).", "the phases, bands and saddle relaxed again in r²SCAN, in our DFT code, with steps from PET-MAD (96 atoms): 1,386 s on 8 vCPUs (Intel Xeon).", "r²SCAN single points in our DFT code, with a search for lower electronic states (96 atoms): 247 s on 8 vCPUs (AMD EPYC).", "the phases, bands and saddle relaxed again in PBEsol, in our DFT code, with steps from PET-MAD (96 atoms): 463 s on 8 vCPUs (Intel Xeon).", "PBEsol single points in our DFT code, with a search for lower electronic states (96 atoms): 99 s on 8 vCPUs (Intel Xeon).", "the phases, bands and saddle relaxed again in LDA, in our DFT code, with steps from PET-MAD (96 atoms): 1,335 s on 8 vCPUs (AMD EPYC).", "LDA single points in our DFT code, with a search for lower electronic states (96 atoms): 80 s on 8 vCPUs (Intel Xeon).", "HSE06 single points in our DFT code, with a search for lower electronic states (96 atoms): 1,762 s on 16 vCPUs (Intel Xeon)."]}